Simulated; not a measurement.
{"material": "amorphous Ga₂Si₂O₇ on Ge", "family": "amorphous insulators on silicon, germanium and other cubic channels", "design": {"channel": "Ge", "host": "Ga", "guest": "Si", "share": 0.5, "nitrogen": 0}, "what": "one cell of amorphous Ga₂Si₂O₇", "formula": "Ga22O77Si22", "method": "Quenched from the melt with the learned potential PET-MAD, which also gave the vibrations, and relaxed with its cell in r²SCAN (our DFT code). The gap with vibrations is from one snapshot, so its difference from the gap at rest is noisy. A gap is at Γ. It passes over one filled level for every 20 anions, and up to as many empty ones that are spread over fewer than ten atoms. The optical permittivity is from r²SCAN in VASP.", "check_against_measurements": {"summary": "This method failed its check, against internal photoemission from one group on 12 channels and photoemission from seven groups on silicon. Between channels, a change in the insulator's conduction edge over the channel's valence edge was 0.68 eV off (root mean square), where 0.5 was allowed and predicting no change gives 0.70. A change of insulator was 0.69 eV off for electrons, against 0.64, and 0.87 for holes, against 0.92. Without silica, both were about twice as far off as predicting no change. Against internal photoemission, the conduction edges of insulators other than silica lay 0.5 eV too low on silicon, on average, and 0.5 eV too high on germanium. Barriers for holes were 0.7 eV too high on average, and Al₂O₃'s and HfO₂'s on silicon 0.9 to 2.3 eV too high. Nine of the alloy channels weren't compared, SiGe among them. The channel's gap, which the barrier for electrons subtracts, is unchecked, as are the density, the permittivity and the bonds.", "properties": {}}, "caveats": ["By our own rule, a cell is partly crystallised if its cations' strongest Bragg peak is over half a perfect crystal's. Glassy ones have 0.15 to 0.4 of it, and some lie between.", "The hybrid's gaps of these glasses can miss those of real films by about 2 eV either way. Silica's is 9.9 eV against a measured 8.9 (Afanas'ev and Stesmans, 2000)."], "quench_ps": 14.1, "partly_crystallised": false, "density_g_cm3": 3.048, "optical_permittivity_zz": 2.442, "gap_ev": {"r2scan": 3.362, "hse06": 4.568, "dielectric_dependent_pbe0": 6.982, "dielectric_dependent_pbe0_with_vibrations": 6.791}, "cations": {"Ga": {"anions_around": 4.182, "median_bond_angstrom": 1.889}, "Si": {"anions_around": 4.045, "median_bond_angstrom": 1.62}}, "largest_force_left_ev_angstrom": 0.023, "structure_from_learned_potential": {"lattice_angstrom": [[12.285, 0.0, 0.0], [0.0, 12.285, 0.0], [0.0, 0.0, 12.285]], "sites_fractional": [["O", 0.0363, 0.2838, 0.3725], ["Ga", 0.2578, 0.6609, 0.7055], ["Si", 0.1298, 0.6883, 0.4899], ["Ga", 0.8849, 0.6744, 0.5217], ["Si", 0.3652, 0.4752, 0.7534], ["O", 0.2019, 0.1234, 0.8342], ["O", 0.3341, 0.4218, 0.1691], ["O", 0.059, 0.1498, 0.1771], ["O", 0.8514, 0.8291, 0.4517], ["Si", 0.2193, 0.912, 0.1323], ["O", 0.629, 0.4532, 0.9619], ["Si", 0.9079, 0.3116, 0.3857], ["O", 0.3784, 0.877, 0.8763], ["O", 0.9008, 0.9486, 0.6514], ["Si", 0.7973, 0.0469, 0.169], ["Ga", 0.4467, 0.2541, 0.6584], ["O", 0.1979, 0.7036, 0.8398], ["Ga", 0.2985, 0.1209, 0.9645], ["O", 0.7488, 0.1164, 0.7215], ["Si", 0.2226, 0.8779, 0.5917], ["O", 0.8778, 0.6077, 0.0275], ["O", 0.2698, 0.8855, 0.2555], ["O", 0.5751, 0.9459, 0.9428], ["O", 0.2406, 0.5436, 0.0244], ["O", 0.509, 0.5473, 0.4681], ["O", 0.4944, 0.3475, 0.3637], ["Si", 0.8572, 0.068, 0.4108], ["O", 0.2054, 0.1156, 0.3358], ["Si", 0.5505, 0.2651, 0.2765], ["O", 0.4533, 0.24, 0.1889], ["O", 0.4177, 0.0712, 0.3521], ["O", 0.6712, 0.4343, 0.4523], ["Si", 0.7718, 0.3052, 0.1821], ["O", 0.1539, 0.6978, 0.3621], ["O", 0.4533, 0.4968, 0.8483], ["O", 0.8196, 0.7637, 0.6269], ["O", 0.0292, 0.5247, 0.8998], ["O", 0.3942, 0.5788, 0.6695], ["Ga", 0.205, 0.1527, 0.187], ["Si", 0.5385, 0.0607, 0.4016], ["O", 0.0907, 0.9393, 0.141], ["O", 0.8282, 0.0145, 0.2938], ["Si", 0.8042, 0.8917, 0.5661], ["Ga", 0.6132, 0.0515, 0.653], ["Si", 0.0259, 0.0482, 0.1008], ["O", 0.2377, 0.6325, 0.5505], ["Ga", 0.6728, 0.591, 0.4555], ["Ga", 0.2273, 0.1247, 0.6751], ["Si", 0.6942, 0.2375, 0.7528], ["O", 0.7813, 0.1759, 0.1667], ["O", 0.2688, 0.0354, 0.0976], ["O", 0.2778, 0.2344, 0.0726], ["O", 0.7832, 0.0129, 0.5015], ["Ga", 0.8503, 0.0207, 0.7806], ["O", 0.7916, 0.3579, 0.0643], ["O", 0.2957, 0.8045, 0.6708], ["Si", 0.3356, 0.5459, 0.1123], ["Ga", 0.5253, 0.8082, 0.4226], ["O", 0.1183, 0.8107, 0.5452], ["O", 0.1624, 0.9802, 0.6568], ["O", 0.5788, 0.9364, 0.3809], ["O", 0.8723, 0.6477, 0.8129], ["Ga", 0.094, 0.1646, 0.4294], ["Ga", 0.2826, 0.7301, 0.3005], ["O", 0.511, 0.3573, 0.5768], ["Ga", 0.0223, 0.0324, 0.6114], ["Ga", 0.7815, 0.7579, 0.3359], ["O", 0.3934, 0.7355, 0.4013], ["O", 0.9019, 0.0163, 0.0961], ["O", 0.5538, 0.0952, 0.5273], ["O", 0.8932, 0.3916, 0.4876], ["O", 0.4463, 0.3441, 0.9987], ["O", 0.7133, 0.2719, 0.8786], ["Si", 0.0936, 0.0449, 0.8638], ["O", 0.6373, 0.7182, 0.3775], ["Si", 0.7405, 0.3839, 0.9466], ["Ga", 0.572, 0.8185, 0.6891], ["O", 0.829, 0.7849, 0.2047], ["O", 0.8564, 0.3534, 0.2706], ["O", 0.3568, 0.3486, 0.7293], ["O", 0.9957, 0.0737, 0.777], ["O", 0.3575, 0.1436, 0.6245], ["Ga", 0.2969, 0.9958, 0.3661], ["O", 0.7876, 0.9728, 0.8999], ["Ga", 0.7755, 0.4181, 0.5678], ["Ga", 0.8103, 0.723, 0.0771], ["O", 0.1082, 0.1626, 0.5836], ["Ga", 0.4055, 0.6454, 0.5305], ["O", 0.1284, 0.9219, 0.8742], ["Ga", 0.1658, 0.5679, 0.9038], ["O", 0.061, 0.0922, 0.9811], ["O", 0.5697, 0.1937, 0.7276], ["O", 0.7545, 0.5684, 0.5994], ["O", 0.7179, 0.7961, 0.9947], ["Si", 0.5381, 0.4152, 0.4669], ["O", 0.0212, 0.6255, 0.525], ["O", 0.2399, 0.5165, 0.7785], ["Si", 0.6977, 0.9246, 0.9848], ["O", 0.6008, 0.1546, 0.3279], ["O", 0.9882, 0.0501, 0.4536], ["O", 0.8415, 0.1978, 0.4112], ["O", 0.4222, 0.0878, 0.8984], ["Si", 0.9045, 0.5612, 0.906], ["O", 0.6258, 0.7132, 0.771], ["O", 0.7013, 0.9847, 0.1051], ["O", 0.2904, 0.9303, 0.4939], ["Ga", 0.7565, 0.6674, 0.7284], ["O", 0.519, 0.958, 0.7401], ["O", 0.8284, 0.4539, 0.881], ["Ga", 0.2422, 0.8301, 0.9027], ["O", 0.647, 0.3315, 0.2173], ["O", 0.6828, 0.9104, 0.6296], ["O", 0.7383, 0.3302, 0.6756], ["Si", 0.4992, 0.4633, 0.9652], ["O", 0.2462, 0.8167, 0.0517], ["Si", 0.382, 0.316, 0.1093], ["Si", 0.4702, 0.9675, 0.8678], ["O", 0.5083, 0.7608, 0.5669], ["O", 0.4569, 0.5498, 0.0547], ["O", 0.3296, 0.6385, 0.2007], ["O", 0.8141, 0.6209, 0.3995]]}, "structure_after_r2scan": {"lattice_angstrom": [[12.349, -0.023, -0.031], [-0.023, 12.28, -0.175], [-0.031, -0.175, 12.158]], "sites_fractional": [["O", 0.0349, 0.2893, 0.3823], ["Ga", 0.2584, 0.66, 0.7045], ["Si", 0.1335, 0.6888, 0.4833], ["Ga", 0.8931, 0.6853, 0.5138], ["Si", 0.3617, 0.4704, 0.7444], ["O", 0.2033, 0.1256, 0.8357], ["O", 0.3452, 0.4258, 0.1708], ["O", 0.0629, 0.1553, 0.1824], ["O", 0.8525, 0.8298, 0.4482], ["Si", 0.2197, 0.9148, 0.1349], ["O", 0.6291, 0.4517, 0.9577], ["Si", 0.907, 0.3162, 0.3944], ["O", 0.3822, 0.8773, 0.88], ["O", 0.901, 0.9486, 0.6504], ["Si", 0.8015, 0.0513, 0.1686], ["Ga", 0.4489, 0.2496, 0.6529], ["O", 0.2013, 0.6999, 0.8425], ["Ga", 0.2973, 0.1212, 0.9684], ["O", 0.7472, 0.1131, 0.7244], ["Si", 0.2234, 0.8796, 0.5922], ["O", 0.8765, 0.6109, 0.0228], ["O", 0.2698, 0.8873, 0.2584], ["O", 0.5774, 0.9529, 0.942], ["O", 0.2426, 0.5277, 0.0189], ["O", 0.506, 0.5413, 0.4667], ["O", 0.4915, 0.3365, 0.3675], ["Si", 0.8578, 0.0718, 0.414], ["O", 0.2052, 0.1182, 0.3435], ["Si", 0.5515, 0.2592, 0.276], ["O", 0.4571, 0.2373, 0.1837], ["O", 0.4159, 0.0745, 0.354], ["O", 0.6696, 0.4301, 0.45], ["Si", 0.7722, 0.3088, 0.1871], ["O", 0.1573, 0.6936, 0.3546], ["O", 0.4544, 0.4828, 0.838], ["O", 0.818, 0.7625, 0.6232], ["O", 0.0288, 0.5267, 0.8952], ["O", 0.3917, 0.5779, 0.6673], ["Ga", 0.2083, 0.1563, 0.1941], ["Si", 0.5373, 0.0597, 0.3998], ["O", 0.0923, 0.9438, 0.1465], ["O", 0.8318, 0.0195, 0.2935], ["Si", 0.803, 0.8926, 0.5645], ["Ga", 0.6118, 0.0503, 0.6528], ["Si", 0.0297, 0.0519, 0.1047], ["O", 0.239, 0.6339, 0.5468], ["Ga", 0.6711, 0.588, 0.4613], ["Ga", 0.2292, 0.1308, 0.6764], ["Si", 0.6938, 0.235, 0.7562], ["O", 0.7857, 0.1801, 0.1659], ["O", 0.2701, 0.0378, 0.1026], ["O", 0.2778, 0.2369, 0.0775], ["O", 0.7834, 0.0134, 0.5012], ["Ga", 0.8511, 0.0209, 0.7816], ["O", 0.7889, 0.3657, 0.0711], ["O", 0.2876, 0.8075, 0.6783], ["Si", 0.3386, 0.5442, 0.1061], ["Ga", 0.5212, 0.8061, 0.4245], ["O", 0.1216, 0.8129, 0.5374], ["O", 0.1622, 0.9852, 0.6521], ["O", 0.5717, 0.9332, 0.3797], ["O", 0.8691, 0.6393, 0.8049], ["Ga", 0.0928, 0.1703, 0.4358], ["Ga", 0.284, 0.732, 0.295], ["O", 0.5182, 0.3561, 0.5813], ["Ga", 0.0222, 0.0368, 0.6143], ["Ga", 0.7743, 0.7516, 0.3366], ["O", 0.394, 0.7288, 0.3967], ["O", 0.9061, 0.0205, 0.0953], ["O", 0.5569, 0.0988, 0.5262], ["O", 0.8892, 0.3975, 0.4981], ["O", 0.4466, 0.3412, 0.9955], ["O", 0.7155, 0.2677, 0.8844], ["Si", 0.0969, 0.0453, 0.8635], ["O", 0.6349, 0.7154, 0.3856], ["Si", 0.7414, 0.3836, 0.9496], ["Ga", 0.5702, 0.82, 0.6898], ["O", 0.8187, 0.7803, 0.2053], ["O", 0.8567, 0.3567, 0.278], ["O", 0.3476, 0.3449, 0.7105], ["O", 0.9965, 0.0745, 0.7796], ["O", 0.3602, 0.1354, 0.6248], ["Ga", 0.2968, 0.9986, 0.3732], ["O", 0.7903, 0.9696, 0.8993], ["Ga", 0.7668, 0.4172, 0.5736], ["Ga", 0.8041, 0.7235, 0.0724], ["O", 0.1086, 0.1691, 0.5904], ["Ga", 0.4041, 0.6414, 0.5266], ["O", 0.1322, 0.9224, 0.868], ["Ga", 0.1667, 0.5643, 0.9014], ["O", 0.0688, 0.0911, 0.9847], ["O", 0.569, 0.1933, 0.7303], ["O", 0.7309, 0.5635, 0.6063], ["O", 0.7132, 0.7969, 0.9915], ["Si", 0.5383, 0.4108, 0.4682], ["O", 0.0243, 0.6283, 0.5179], ["O", 0.2385, 0.5129, 0.7733], ["Si", 0.6982, 0.9261, 0.983], ["O", 0.6014, 0.1477, 0.3227], ["O", 0.9877, 0.0547, 0.4573], ["O", 0.8415, 0.2016, 0.4181], ["O", 0.4205, 0.0898, 0.9015], ["Si", 0.9038, 0.5591, 0.9011], ["O", 0.6277, 0.722, 0.7748], ["O", 0.7056, 0.9866, 0.1054], ["O", 0.2987, 0.9252, 0.4966], ["Ga", 0.7524, 0.6677, 0.7246], ["O", 0.5172, 0.96, 0.7392], ["O", 0.8305, 0.4484, 0.8824], ["Ga", 0.2449, 0.8316, 0.8995], ["O", 0.6475, 0.3297, 0.2233], ["O", 0.6804, 0.9091, 0.6247], ["O", 0.7396, 0.3253, 0.6794], ["Si", 0.4994, 0.4583, 0.9582], ["O", 0.2438, 0.8199, 0.05], ["Si", 0.3857, 0.3163, 0.109], ["Si", 0.4705, 0.9705, 0.8691], ["O", 0.5011, 0.7604, 0.5689], ["O", 0.4573, 0.5501, 0.045], ["O", 0.3298, 0.6455, 0.1875], ["O", 0.8115, 0.6187, 0.4036]]}, "run_times": ["r²SCAN and HSE06 on the channel's crystal in our DFT code (8 atoms): 44 s on 16 vCPUs (Intel Xeon).", "melt, quench and vibrations of the glass with PET-MAD, 6 runs (121 atoms): 2,472 to 2,570 s each on 4 vCPUs (AMD EPYC).", "r²SCAN relaxation of the glass in our DFT code, 6 runs (121 atoms): 271 to 536 s each on 16 vCPUs (AMD EPYC, Intel Xeon).", "levels of the glass in our DFT code, once with HSE06 and twice with dielectric-dependent PBE0, 6 runs (121 atoms): 306 to 722 s each on 16 vCPUs (AMD EPYC).", "melt and quench of the insulator on the channel with PET-MAD, 10 runs (247 atoms): 637 to 1,507 s each on 16 vCPUs (AMD EPYC).", "r²SCAN relaxation of the stack in our DFT code, 10 runs (247 atoms): 247 to 859 s each on 16 vCPUs (AMD EPYC, Intel Xeon)."]}